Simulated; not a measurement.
{"formula": "C22H8F8", "space_group": "P-1", "property": "point defect", "of": {"defect": "O on F's site", "site": ["F", "2i", 0.238, 0.7967, 0.226]}, "method": {"name": "DD-RSH-CAM supercell at one k-point, with the atoms held where r²SCAN+rVV10 left them after a search in PBEsol, and corrected for its size", "program": "VASP 6.6.1, with our DFT code for the band gap and the permittivities, and pydefect 0.10.1 for the correction", "known_error": "Four deep acceptors' levels were 0.4 to 1.2 eV deeper than measured."}, "notes": ["Only the nearest neighbours are listed, so longer bonds may be left out.", "In our tests on seven alkali halides, DD-RSH-CAM's gap was within 0.45 eV of the measured one in five, and 0.8 and 1.3 eV too wide in the two fluorides. So this gap may be too wide, and levels may lie nearer one edge or both than is given.", "The remaining notes are on the crystal's structure and ground state.", "In a crystal of molecules, the gap in r²SCAN+rVV10 was typically 35 to 45% narrower than by G₀W₀ in our tests."], "caution": "Some of these results are doubtful; see the notes after them.", "values": {"host_band_gap_eV": 4.88, "stable_charges": [0, -1], "transition_levels": [{"charges": "0/-1", "above_valence_band_eV": 2.63, "below_conduction_band_eV": 2.25}]}, "structure": {"cell": {"a": 6.261, "b": 7.009, "c": 9.538, "alpha": 75.57, "beta": 72.26, "gamma": 86.93}, "sites": [["C", "2i", 0.03, 0.365, 0.2498], ["C", "2i", 0.0318, 0.4403, 0.1023], ["C", "2i", 0.0675, 0.8798, 0.1781], ["C", "2i", 0.0941, 0.9537, 0.022], ["C", "2i", 0.1316, 0.1075, 0.714], ["C", "2i", 0.1643, 0.4886, 0.937], ["C", "2i", 0.1804, 0.6365, 0.6391], ["C", "2i", 0.2952, 0.9411, 0.907], ["C", "2i", 0.3153, 0.0182, 0.7566], ["C", "2i", 0.3719, 0.5681, 0.678], ["C", "2i", 0.3688, 0.4917, 0.8305], ["H", "2i", 0.177, 0.3075, 0.2821], ["H", "2i", 0.1927, 0.695, 0.5204], ["H", "2i", 0.5201, 0.4409, 0.8586], ["H", "2i", 0.5299, 0.5762, 0.5888], ["F", "2i", 0.1514, 0.1753, 0.5672], ["F", "2i", 0.238, 0.7967, 0.226], ["F", "2i", 0.4729, 0.8512, 0.9413], ["F", "2i", 0.4935, 0.9927, 0.3501]], "relaxed_in": "r²SCAN+rVV10", "starting_structure": "a measured one from the Crystallography Open Database"}, "ground_state": {"method": "r²SCAN+rVV10", "program": "our DFT code", "energy_above_hull_meV_per_atom": 388, "magnetic_order": "none"}, "notes_on_the_results": {"notes": ["Charges from +1 to −1 were calculated, in a supercell of 114 atoms whose images lie 9.6 Å apart. There, at one mean-value k-point, away from Γ, VASP relaxed ten defect structures with PBEsol, and then, with r²SCAN+rVV10, the best at each charge that the defect held. A relaxation stops, often at its first step in the second functional, once it is predicted to gain under 4 meV more in the first or 8 meV in the second, and that gain is counted. One that runs out of steps may have up to 50 meV left. The size correction (after Kumagai and Oba) uses a static permittivity of 2.3 to 3.8 by axis. Of three sites it is on the one that is lowest at a charge of −1, by 0.02 and 0.04 eV in PBEsol. Its other charges were started only there, and on another site its levels may differ. Of the four sites that F has, only three were calculated.", "VASP then ran DD-RSH-CAM on three of the defect's structures and on the perfect cell, with the atoms held. Those are the states that were stable in r²SCAN or might become so, and the hybrid hasn't tested any other charge. The valence-band top is the perfect cell's highest level, moved by r²SCAN's step from its k-point to the true top, and the gap of 4.9 eV is DD-RSH-CAM's by our DFT code. DD-RSH-CAM's share of exact exchange falls from 100% at short range to 35% at long range, which is the inverse of the crystal's electronic permittivity, and is half way between at 0.4 Å.", "As the Fermi level rises through the gap, the defect's charge goes from 0 to −1. (0/−1) lies 2.63 eV above the valence-band top and 2.25 eV below the conduction-band bottom. No positive state was found to be stable in the gap (though the crossing (+1/0) lies only 0.16 eV inside the valence band).", "Counting from the valence-band top, the study from r²SCAN+rVV10's energies, in HSE06's gap of 3.4 eV, has (0/−1) at 1.66 eV. That puts (0/−1) 1.77 eV below HSE06's conduction-band bottom.", "At a charge of −1, it has 1 C at 1.27 Å, where F had 1 C at 1.34 Å. At a charge of 0, with one unpaired electron and 50% of the atoms' spin on one O and two C, it has 1 C at 1.24 Å, where F had 1 C at 1.34 Å.", "At a charge of +1, DD-RSH-CAM leaves a force of 2.8 eV/Å, net of any in the perfect cell, on an atom of a localised state that misses being stable by 0.16 eV, so that state might gain up to some tenths of an eV by relaxing.", "The remaining notes are on the crystal's structure and ground state.", "Its volume ends 6% smaller than in the measured structure from which it began. The calculation leaves out thermal and zero-point expansion."]}, "run_times": {"this_property": ["Our DFT code, r²SCAN DFPT permittivity and Born charges with their ground state (38 atoms, 48 k-points, further k-points of its own for the field's response): 24 s on 16 vCPUs (Intel Xeon).", "Our DFT code, RPA@r²SCAN dielectric matrix at one q-point with its ground state (38 atoms, 2 k-points, 1,610 empty bands, 150 eV screening cutoff): 61 s on 16 vCPUs (Intel Xeon).", "Our DFT code, DD-RSH-CAM single point (38 atoms, 30 k-points): 7.2 min on 16 vCPUs (Intel Xeon).", "Our DFT code, DD-RSH-CAM's screened stand-in single point with band energies (38 atoms, 30 k-points, bands at 3 k-points): 4.9 min on 16 vCPUs (Intel Xeon).", "Our DFT code, r²SCAN single point, 2 runs (38 atoms): 5 s (30 k-points) and 18 s (120 k-points) on 16 vCPUs (AMD EPYC).", "Our DFT code, r²SCAN single point with band energies, 3 runs (38 atoms): from 11 s (48 k-points, bands at 4 k-points) to 20 s (30 k-points, bands at 106 k-points) on 16 vCPUs, summing to 44 s.", "Our DFT code, HSE06 single point with band energies (38 atoms, 30 k-points, bands at 3 k-points): 4.3 min on 16 vCPUs (Intel Xeon).", "Our DFT code, r²SCAN DFPT Γ-point phonons, permittivity and Born charges with their ground state (38 atoms, 48 k-points, further k-points of its own for the field's response): 2.9 min on 16 vCPUs (Intel Xeon).", "pydefect, finite-size charge corrections, 12 runs: 2 to 4 s each on 4 vCPUs, summing to 29 s.", "Its runs, timed or not, include those on the perfect crystal, and the semilocal search for the defect's structures."]}}